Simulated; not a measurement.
{"series": "on bare Cu(111): a precursor of Si dissociates at its bond to H", "what_changes": "the rest of the precursor", "about": "These values are gathered from the members' own records, and the series may have further members that aren't given here. A pair of members is compared in the methods that have both. The methods disagree on it if two put it in opposite orders, each by more than any stated margin, and it's otherwise too close to tell if one is within that margin. Signs are counted likewise. A percentage is null where the mean size is within the margin. Agreement between methods doesn't show that they're right.", "quantities": [{"quantity": "the barrier from the lowest earlier minimum on the surface to the saddle, in eV", "methods_and_checks": ["Plane-wave PAW DFT on slabs in the DFT code, with no zero-point terms. A learned potential proposed the structures, r²SCAN+rVV10 converged them, and any other method is a single point on those. This sort of step missed our check against measurements. Against 10 barriers from the gas to the dissociation of H₂, CH₄ and NH₃ on elemental metals, derived from experiments, r²SCAN+rVV10 was off by 0.34 eV on average (55% of their mean size), and too low in 9. Of 24 differences over 0.3 eV between those cases, r²SCAN+rVV10 had the right sign in 24, and was off by 0.26 eV (35%) on average. Most of the references are for a rigid face, where ours relaxes. That of H₂ on Ru is on the way in from the gas, where ours is a later saddle. No precursor was checked. RPBE has no dispersion term, so can put a state that dispersion binds, as it does a large adsorbed molecule, far too high. The methods' agreement is therefore also counted without it."], "members": [{"member": "SiHMe₃", "r²SCAN+rVV10": 0.16, "rev-vdW-DF2": 0.27, "RPBE": 0.52}, {"member": "SiH₄", "r²SCAN+rVV10": 0.01, "rev-vdW-DF2": 0.02, "RPBE": 0.02}], "agreement": {"margin": 0.03, "all methods but RPBE": {"on_each_member's_sign": {"agree": 1, "disagree": 0, "too_close_to_tell": 1}, "on_each_pair's_order": {"agree": 1, "disagree": 0}}, "all methods": {"on_each_member's_sign": {"agree": 1, "disagree": 0, "too_close_to_tell": 1}, "on_each_pair's_order": {"agree": 1, "disagree": 0}}, "rev-vdW-DF2 against r²SCAN+rVV10": {"on_each_member's_sign": {"agree": 1, "disagree": 0, "too_close_to_tell": 1}, "on_each_pair's_order": {"agree": 1, "disagree": 0}, "mean_difference": 0.06, "mean_absolute_difference_as_percent_of_the_mean_size": 70.6, "mean_absolute_difference_in_changes_between_members_as_percent_of_their_mean_size": 66.7}, "RPBE against r²SCAN+rVV10": {"on_each_member's_sign": {"agree": 1, "disagree": 0, "too_close_to_tell": 1}, "on_each_pair's_order": {"agree": 1, "disagree": 0}, "mean_difference": 0.185, "mean_absolute_difference_as_percent_of_the_mean_size": 217.6, "mean_absolute_difference_in_changes_between_members_as_percent_of_their_mean_size": 233.3}}}, {"quantity": "the largest rise on the whole way from the reactants to the products, any desorption included, in eV", "methods_and_checks": ["Plane-wave PAW DFT on slabs in the DFT code, with no zero-point terms. A learned potential proposed the structures, r²SCAN+rVV10 converged them, and any other method is a single point on those. This sort of step missed our check against measurements. Against 10 barriers from the gas to the dissociation of H₂, CH₄ and NH₃ on elemental metals, derived from experiments, r²SCAN+rVV10 was off by 0.34 eV on average (55% of their mean size), and too low in 9. Of 24 differences over 0.3 eV between those cases, r²SCAN+rVV10 had the right sign in 24, and was off by 0.26 eV (35%) on average. Most of the references are for a rigid face, where ours relaxes. That of H₂ on Ru is on the way in from the gas, where ours is a later saddle. No precursor was checked. RPBE has no dispersion term, so can put a state that dispersion binds, as it does a large adsorbed molecule, far too high. The methods' agreement is therefore also counted without it."], "members": [{"member": "SiHMe₃", "r²SCAN+rVV10": 0.16, "rev-vdW-DF2": 0.27, "RPBE": 0.78}, {"member": "SiH₄", "r²SCAN+rVV10": 0.01, "rev-vdW-DF2": 0.02, "RPBE": 0.47}], "agreement": {"margin": 0.03, "all methods but RPBE": {"on_each_member's_sign": {"agree": 1, "disagree": 0, "too_close_to_tell": 1}, "on_each_pair's_order": {"agree": 1, "disagree": 0}}, "all methods": {"on_each_member's_sign": {"agree": 1, "disagree": 0, "too_close_to_tell": 1}, "on_each_pair's_order": {"agree": 1, "disagree": 0}}, "rev-vdW-DF2 against r²SCAN+rVV10": {"on_each_member's_sign": {"agree": 1, "disagree": 0, "too_close_to_tell": 1}, "on_each_pair's_order": {"agree": 1, "disagree": 0}, "mean_difference": 0.06, "mean_absolute_difference_as_percent_of_the_mean_size": 70.6, "mean_absolute_difference_in_changes_between_members_as_percent_of_their_mean_size": 66.7}, "RPBE against r²SCAN+rVV10": {"on_each_member's_sign": {"agree": 1, "disagree": 0, "too_close_to_tell": 1}, "on_each_pair's_order": {"agree": 1, "disagree": 0}, "mean_difference": 0.54, "mean_absolute_difference_as_percent_of_the_mean_size": 635.3, "mean_absolute_difference_in_changes_between_members_as_percent_of_their_mean_size": 106.7}}}, {"quantity": "the saddle's energy from the gas, in eV", "methods_and_checks": ["Plane-wave PAW DFT on slabs in the DFT code, with no zero-point terms. A learned potential proposed the structures, r²SCAN+rVV10 converged them, and any other method is a single point on those. This sort of step missed our check against measurements. Against 10 barriers from the gas to the dissociation of H₂, CH₄ and NH₃ on elemental metals, derived from experiments, r²SCAN+rVV10 was off by 0.34 eV on average (55% of their mean size), and too low in 9. Of 24 differences over 0.3 eV between those cases, r²SCAN+rVV10 had the right sign in 24, and was off by 0.26 eV (35%) on average. Most of the references are for a rigid face, where ours relaxes. That of H₂ on Ru is on the way in from the gas, where ours is a later saddle. No precursor was checked. RPBE has no dispersion term, so can put a state that dispersion binds, as it does a large adsorbed molecule, far too high. The methods' agreement is therefore also counted without it."], "members": [{"member": "SiHMe₃", "r²SCAN+rVV10": -0.52, "rev-vdW-DF2": -0.24, "RPBE": 0.78}, {"member": "SiH₄", "r²SCAN+rVV10": -0.59, "rev-vdW-DF2": -0.19, "RPBE": 0.47}], "agreement": {"margin": 0.03, "all methods but RPBE": {"on_each_member's_sign": {"agree": 2, "disagree": 0}, "on_each_pair's_order": {"agree": 0, "disagree": 1}}, "all methods": {"on_each_member's_sign": {"agree": 0, "disagree": 2}, "on_each_pair's_order": {"agree": 0, "disagree": 1}}, "rev-vdW-DF2 against r²SCAN+rVV10": {"on_each_member's_sign": {"agree": 2, "disagree": 0}, "on_each_pair's_order": {"agree": 0, "disagree": 1}, "mean_difference": 0.34, "mean_absolute_difference_as_percent_of_the_mean_size": 61.3, "mean_absolute_difference_in_changes_between_members_as_percent_of_their_mean_size": 171.4}, "RPBE against r²SCAN+rVV10": {"on_each_member's_sign": {"agree": 0, "disagree": 2}, "on_each_pair's_order": {"agree": 1, "disagree": 0}, "mean_difference": 1.18, "mean_absolute_difference_as_percent_of_the_mean_size": 212.6, "mean_absolute_difference_in_changes_between_members_as_percent_of_their_mean_size": 342.9}}}, {"quantity": "the adsorption energy, in eV", "methods_and_checks": ["Plane-wave PAW DFT on slabs in the DFT code, with no zero-point terms. A learned potential proposed the structures, r²SCAN+rVV10 converged them, and any other method is a single point on those. This sort of step missed our check against measurements. Against 10 barriers from the gas to the dissociation of H₂, CH₄ and NH₃ on elemental metals, derived from experiments, r²SCAN+rVV10 was off by 0.34 eV on average (55% of their mean size), and too low in 9. Of 24 differences over 0.3 eV between those cases, r²SCAN+rVV10 had the right sign in 24, and was off by 0.26 eV (35%) on average. Most of the references are for a rigid face, where ours relaxes. That of H₂ on Ru is on the way in from the gas, where ours is a later saddle. No precursor was checked. RPBE has no dispersion term, so can put a state that dispersion binds, as it does a large adsorbed molecule, far too high. The methods' agreement is therefore also counted without it."], "members": [{"member": "SiHMe₃", "r²SCAN+rVV10": -0.68, "rev-vdW-DF2": -0.51, "RPBE": 0.26}, {"member": "SiH₄", "r²SCAN+rVV10": -0.6, "rev-vdW-DF2": -0.21, "RPBE": 0.44}], "agreement": {"margin": 0.03, "all methods but RPBE": {"on_each_member's_sign": {"agree": 2, "disagree": 0}, "on_each_pair's_order": {"agree": 1, "disagree": 0}}, "all methods": {"on_each_member's_sign": {"agree": 0, "disagree": 2}, "on_each_pair's_order": {"agree": 1, "disagree": 0}}, "rev-vdW-DF2 against r²SCAN+rVV10": {"on_each_member's_sign": {"agree": 2, "disagree": 0}, "on_each_pair's_order": {"agree": 1, "disagree": 0}, "mean_difference": 0.28, "mean_absolute_difference_as_percent_of_the_mean_size": 43.8, "mean_absolute_difference_in_changes_between_members_as_percent_of_their_mean_size": 275.0}, "RPBE against r²SCAN+rVV10": {"on_each_member's_sign": {"agree": 0, "disagree": 2}, "on_each_pair's_order": {"agree": 1, "disagree": 0}, "mean_difference": 0.99, "mean_absolute_difference_as_percent_of_the_mean_size": 154.7, "mean_absolute_difference_in_changes_between_members_as_percent_of_their_mean_size": 125.0}}}, {"quantity": "the reaction energy, in eV", "methods_and_checks": ["Plane-wave PAW DFT on slabs in the DFT code, with no zero-point terms. A learned potential proposed the structures, r²SCAN+rVV10 converged them, and any other method is a single point on those. This sort of step missed our check against measurements. Against 10 barriers from the gas to the dissociation of H₂, CH₄ and NH₃ on elemental metals, derived from experiments, r²SCAN+rVV10 was off by 0.34 eV on average (55% of their mean size), and too low in 9. Of 24 differences over 0.3 eV between those cases, r²SCAN+rVV10 had the right sign in 24, and was off by 0.26 eV (35%) on average. Most of the references are for a rigid face, where ours relaxes. That of H₂ on Ru is on the way in from the gas, where ours is a later saddle. No precursor was checked. RPBE has no dispersion term, so can put a state that dispersion binds, as it does a large adsorbed molecule, far too high. The methods' agreement is therefore also counted without it."], "members": [{"member": "SiHMe₃", "r²SCAN+rVV10": -1.07, "rev-vdW-DF2": -0.69, "RPBE": 0.42}, {"member": "SiH₄", "r²SCAN+rVV10": -1.11, "rev-vdW-DF2": -0.68, "RPBE": -0.04}], "agreement": {"margin": 0.03, "all methods but RPBE": {"on_each_member's_sign": {"agree": 2, "disagree": 0}, "on_each_pair's_order": {"agree": 0, "disagree": 0, "too_close_to_tell": 1}}, "all methods": {"on_each_member's_sign": {"agree": 1, "disagree": 1}, "on_each_pair's_order": {"agree": 0, "disagree": 0, "too_close_to_tell": 1}}, "rev-vdW-DF2 against r²SCAN+rVV10": {"on_each_member's_sign": {"agree": 2, "disagree": 0}, "on_each_pair's_order": {"agree": 0, "disagree": 0, "too_close_to_tell": 1}, "mean_difference": 0.405, "mean_absolute_difference_as_percent_of_the_mean_size": 37.2, "mean_absolute_difference_in_changes_between_members_as_percent_of_their_mean_size": 125.0}, "RPBE against r²SCAN+rVV10": {"on_each_member's_sign": {"agree": 1, "disagree": 1}, "on_each_pair's_order": {"agree": 1, "disagree": 0}, "mean_difference": 1.28, "mean_absolute_difference_as_percent_of_the_mean_size": 117.4, "mean_absolute_difference_in_changes_between_members_as_percent_of_their_mean_size": 1050.0}}}]}